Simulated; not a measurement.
{"material": "amorphous La₀.₉Si₀.₁O₁.₁₃N₀.₂₈ on GaN", "family": "amorphous insulators on GaN and silicon carbide", "design": {"channel": "GaN", "host": "La", "guest": "Si", "share": 0.1, "nitrogen": 0.2}, "what": "one periodic stack of amorphous La₀.₉Si₀.₁O₁.₁₃N₀.₂₈ and GaN(0001), with two interfaces", "formula": "Ga120La37H18N133O53Si4", "method": "Quenched from the melt with the learned potential PET-MAD, and partly relaxed in r²SCAN with the channel's inner planes held. The barriers use this stack's line-up, HSE06 edges for the channel, and dielectric-dependent PBE0 edges for the vibrating glass. The channel is two mirrored halves, whose backs are capped with hydrogen and face each other across a gap.", "check_against_measurements": {"summary": "Barriers for holes were compared with 18 photoemission values from three groups, mostly of simple oxides on GaN. A change of insulator within one group's values was 0.63 eV off, against 1.03 eV for predicting no change, but among the metal oxides alone it was hardly better than predicting no change. Barriers for electrons failed the same check (1.6 eV off, no better than no change), and oxynitrides, the interface's own dipole and the other properties are unchecked.", "properties": {"barrier for holes": {"bar": "missed, with an error in a change of 0.63 eV, where 0.5 was allowed and predicting no change gives 1.03", "least_change_taken_as_resolved": "0.65 eV"}}, "failed": {"barrier for electrons": "an error in a change of 1.63 eV, against a bar of 0.50 and 1.60 for predicting no change"}}, "known_limit": "Against 12 measured cases on GaN and SiC, ten of this method's conduction edges were within about 0.8 eV, as often high as low. MgO's was about 3 eV too low, and that of an oxide of Al and Ti 1.5 eV too high. So a change in the barrier for electrons between insulators was no better than predicting none.", "caveats": ["By our own rule, a cell is partly crystallised if its cations' strongest Bragg peak is over half a perfect crystal's. Glassy ones have 0.15 to 0.4 of it, and some lie between.", "The hybrid's gaps of these glasses can miss those of real films by about 2 eV either way. Silica's is 9.9 eV against a measured 8.9 (Afanas'ev and Stesmans, 2000), and MgO's barriers on GaN are 2.3 eV for holes and 0.1 for electrons, against a measured 1.2 and 2.8 (Supardan and colleagues, 2019)."], "against_photoemission": "This very pair wasn't compared. In the check's La₂O₃ on GaN, the barrier for holes is 0.97 eV below one group's measured value. Nitrogen moves the valence edge, and this design may miss by another amount.", "quench_ps": 13.8, "partly_crystallised": false, "strongest_bragg_peak_of_the_cations": 0.302, "barriers_ev": {"electrons": 1.181, "holes": -0.636}, "r2scan_gap_at_one_k_point_ev": 1.107, "largest_force_left_ev_angstrom": 0.216, "structure_from_learned_potential": {"lattice_angstrom": [[9.567, 5.524, 0.0], [-9.567, 5.524, 0.0], [0.0, 0.0, 48.871]], "sites_fractional": [["Ga", 0.005, 0.5087, 0.5767], ["Ga", 0.1714, 0.8364, 0.5736], ["Ga", 0.9784, 0.9753, 0.5727], ["Ga", 0.1401, 0.3163, 0.5737], ["Ga", 0.352, 0.6589, 0.5748], ["Ga", 0.3347, 0.1653, 0.5749], ["Ga", 0.4868, 0.5095, 0.5755], ["Ga", 0.683, 0.8313, 0.5725], ["Ga", 0.5134, 0.9974, 0.5761], ["Ga", 0.6696, 0.3398, 0.5779], ["Ga", 0.8316, 0.6837, 0.5728], ["Ga", 0.8544, 0.1765, 0.5743], ["N", 0.1804, 0.6701, 0.5638], ["N", 0.3444, 0.0024, 0.5625], ["N", 0.1572, 0.1531, 0.5632], ["N", 0.3136, 0.4797, 0.5594], ["N", 0.5104, 0.8315, 0.5612], ["N", 0.5001, 0.34, 0.5642], ["N", 0.6585, 0.6582, 0.5587], ["N", 0.8333, 0.0058, 0.5587], ["N", 0.6763, 0.1728, 0.5642], ["N", 0.8357, 0.5103, 0.5642], ["N", 0.007, 0.8301, 0.5581], ["N", 0.9976, 0.3473, 0.5584], ["Ga", 0.1684, 0.666, 0.5222], ["Ga", 0.3351, 0.0003, 0.5217], ["Ga", 0.1658, 0.1651, 0.5217], ["Ga", 0.3308, 0.4974, 0.5204], ["Ga", 0.5011, 0.8333, 0.5212], ["Ga", 0.5007, 0.3353, 0.5224], ["Ga", 0.6652, 0.6651, 0.5197], ["Ga", 0.8331, 0.0012, 0.5197], ["Ga", 0.6685, 0.1679, 0.5224], ["Ga", 0.8341, 0.5012, 0.5223], ["Ga", 0.0011, 0.8329, 0.5194], ["Ga", 0.0, 0.3355, 0.5199], ["N", 0.0, 0.5, 0.5079], ["N", 0.1667, 0.8333, 0.5079], ["N", 0.0, 0.0, 0.5079], ["N", 0.1667, 0.3333, 0.5079], ["N", 0.3333, 0.6667, 0.5079], ["N", 0.3333, 0.1667, 0.5079], ["N", 0.5, 0.5, 0.5079], ["N", 0.6667, 0.8333, 0.5079], ["N", 0.5, 0.0, 0.5079], ["N", 0.6667, 0.3333, 0.5079], ["N", 0.8333, 0.6667, 0.5079], ["N", 0.8333, 0.1667, 0.5079], ["Ga", 0.0, 0.5, 0.4678], ["Ga", 0.1667, 0.8333, 0.4678], ["Ga", 0.0, 0.0, 0.4678], ["Ga", 0.1667, 0.3333, 0.4678], ["Ga", 0.3333, 0.6667, 0.4678], ["Ga", 0.3333, 0.1667, 0.4678], ["Ga", 0.5, 0.5, 0.4678], ["Ga", 0.6667, 0.8333, 0.4678], ["Ga", 0.5, 0.0, 0.4678], ["Ga", 0.6667, 0.3333, 0.4678], ["Ga", 0.8333, 0.6667, 0.4678], ["Ga", 0.8333, 0.1667, 0.4678], ["N", 0.1667, 0.6667, 0.4547], ["N", 0.3333, 1.0, 0.4547], ["N", 0.1667, 0.1667, 0.4547], ["N", 0.3333, 0.5, 0.4547], ["N", 0.5, 0.8333, 0.4547], ["N", 0.5, 0.3333, 0.4547], ["N", 0.6667, 0.6667, 0.4547], ["N", 0.8333, 1.0, 0.4547], ["N", 0.6667, 0.1667, 0.4547], ["N", 0.8333, 0.5, 0.4547], ["N", 0.0, 0.8333, 0.4547], ["N", 1.0, 0.3333, 0.4547], ["Ga", 0.1667, 0.6667, 0.4147], ["Ga", 0.3333, 1.0, 0.4147], ["Ga", 0.1667, 0.1667, 0.4147], ["Ga", 0.3333, 0.5, 0.4147], ["Ga", 0.5, 0.8333, 0.4147], ["Ga", 0.5, 0.3333, 0.4147], ["Ga", 0.6667, 0.6667, 0.4147], ["Ga", 0.8333, 1.0, 0.4147], ["Ga", 0.6667, 0.1667, 0.4147], ["Ga", 0.8333, 0.5, 0.4147], ["Ga", 0.0, 0.8333, 0.4147], ["Ga", 1.0, 0.3333, 0.4147], ["N", 0.0, 0.5, 0.4016], ["N", 0.1667, 0.8333, 0.4016], ["N", 0.0, 0.0, 0.4016], ["N", 0.1667, 0.3333, 0.4016], ["N", 0.3333, 0.6667, 0.4016], ["N", 0.3333, 0.1667, 0.4016], ["N", 0.5, 0.5, 0.4016], ["N", 0.6667, 0.8333, 0.4016], ["N", 0.5, 0.0, 0.4016], ["N", 0.6667, 0.3333, 0.4016], ["N", 0.8333, 0.6667, 0.4016], ["N", 0.8333, 0.1667, 0.4016], ["Ga", 0.0, 0.5, 0.3615], ["Ga", 0.1667, 0.8333, 0.3615], ["Ga", 0.0, 0.0, 0.3615], ["Ga", 0.1667, 0.3333, 0.3615], ["Ga", 0.3333, 0.6667, 0.3615], ["Ga", 0.3333, 0.1667, 0.3615], ["Ga", 0.5, 0.5, 0.3615], ["Ga", 0.6667, 0.8333, 0.3615], ["Ga", 0.5, 0.0, 0.3615], ["Ga", 0.6667, 0.3333, 0.3615], ["Ga", 0.8333, 0.6667, 0.3615], ["Ga", 0.8333, 0.1667, 0.3615], ["N", 0.1667, 0.6667, 0.3484], ["N", 0.3333, 1.0, 0.3484], ["N", 0.1667, 0.1667, 0.3484], ["N", 0.3333, 0.5, 0.3484], ["N", 0.5, 0.8333, 0.3484], ["N", 0.5, 0.3333, 0.3484], ["N", 0.6667, 0.6667, 0.3484], ["N", 0.8333, 1.0, 0.3484], ["N", 0.6667, 0.1667, 0.3484], ["N", 0.8333, 0.5, 0.3484], ["N", 0.0, 0.8333, 0.3484], ["N", 1.0, 0.3333, 0.3484], ["H", 0.3333, 1.0, 0.3276], ["H", 0.1667, 0.1667, 0.3276], ["H", 0.3333, 0.5, 0.3276], ["H", 0.5, 0.8333, 0.3276], ["H", 0.6667, 0.6667, 0.3276], ["H", 0.6667, 0.1667, 0.3276], ["H", 0.8333, 0.5, 0.3276], ["H", 0.0, 0.8333, 0.3276], ["H", 1.0, 0.3333, 0.3276], ["Ga", 0.0023, 0.4997, 0.9973], ["Ga", 0.1685, 0.833, 0.0071], ["Ga", 0.01, 0.009, 0.9974], ["Ga", 0.176, 0.3329, 0.9981], ["Ga", 0.3293, 0.672, 0.0021], ["Ga", 0.3433, 0.1652, 0.9993], ["Ga", 0.5036, 0.5031, 0.0072], ["Ga", 0.6751, 0.8382, 0.9988], ["Ga", 0.5057, 0.9986, 0.9993], ["Ga", 0.6732, 0.3393, 0.9979], ["Ga", 0.8391, 0.6713, 0.9969], ["Ga", 0.8347, 0.1679, 0.0076], ["N", 0.1611, 0.6628, 0.0152], ["N", 0.3394, 0.997, 0.0138], ["N", 0.1767, 0.1686, 0.0127], ["N", 0.3351, 0.5049, 0.0127], ["N", 0.5047, 0.8311, 0.0132], ["N", 0.5061, 0.3364, 0.0131], ["N", 0.673, 0.6701, 0.0126], ["N", 0.8406, 0.0026, 0.0131], ["N", 0.668, 0.1709, 0.0134], ["N", 0.8392, 0.505, 0.0119], ["N", 0.0025, 0.8388, 0.0122], ["N", 0.0065, 0.3343, 0.0121], ["Ga", 0.1652, 0.6647, 0.0547], ["Ga", 0.3354, 0.001, 0.054], ["Ga", 0.1677, 0.1665, 0.0525], ["Ga", 0.3319, 0.5002, 0.0539], ["Ga", 0.5012, 0.8334, 0.0531], ["Ga", 0.501, 0.3319, 0.0537], ["Ga", 0.6696, 0.6689, 0.0535], ["Ga", 0.8345, 0.9987, 0.0537], ["Ga", 0.6651, 0.1675, 0.0538], ["Ga", 0.8344, 0.501, 0.052], ["Ga", 0.9984, 0.8339, 0.0532], ["Ga", 0.0029, 0.3358, 0.0533], ["N", 0.0, 0.5, 0.0662], ["N", 0.1667, 0.8333, 0.0662], ["N", 0.0, 0.0, 0.0662], ["N", 0.1667, 0.3333, 0.0662], ["N", 0.3333, 0.6667, 0.0662], ["N", 0.3333, 0.1667, 0.0662], ["N", 0.5, 0.5, 0.0662], ["N", 0.6667, 0.8333, 0.0662], ["N", 0.5, 0.0, 0.0662], ["N", 0.6667, 0.3333, 0.0662], ["N", 0.8333, 0.6667, 0.0662], ["N", 0.8333, 0.1667, 0.0662], ["Ga", 0.0, 0.5, 0.1063], ["Ga", 0.1667, 0.8333, 0.1063], ["Ga", 0.0, 0.0, 0.1063], ["Ga", 0.1667, 0.3333, 0.1063], ["Ga", 0.3333, 0.6667, 0.1063], ["Ga", 0.3333, 0.1667, 0.1063], ["Ga", 0.5, 0.5, 0.1063], ["Ga", 0.6667, 0.8333, 0.1063], ["Ga", 0.5, 0.0, 0.1063], ["Ga", 0.6667, 0.3333, 0.1063], ["Ga", 0.8333, 0.6667, 0.1063], ["Ga", 0.8333, 0.1667, 0.1063], ["N", 0.1667, 0.6667, 0.1194], ["N", 0.3333, 1.0, 0.1194], ["N", 0.1667, 0.1667, 0.1194], ["N", 0.3333, 0.5, 0.1194], ["N", 0.5, 0.8333, 0.1194], ["N", 0.5, 0.3333, 0.1194], ["N", 0.6667, 0.6667, 0.1194], ["N", 0.8333, 1.0, 0.1194], ["N", 0.6667, 0.1667, 0.1194], ["N", 0.8333, 0.5, 0.1194], ["N", 0.0, 0.8333, 0.1194], ["N", 1.0, 0.3333, 0.1194], ["Ga", 0.1667, 0.6667, 0.1594], ["Ga", 0.3333, 1.0, 0.1594], ["Ga", 0.1667, 0.1667, 0.1594], ["Ga", 0.3333, 0.5, 0.1594], ["Ga", 0.5, 0.8333, 0.1594], ["Ga", 0.5, 0.3333, 0.1594], ["Ga", 0.6667, 0.6667, 0.1594], ["Ga", 0.8333, 1.0, 0.1594], ["Ga", 0.6667, 0.1667, 0.1594], ["Ga", 0.8333, 0.5, 0.1594], ["Ga", 0.0, 0.8333, 0.1594], ["Ga", 1.0, 0.3333, 0.1594], ["N", 0.0, 0.5, 0.1725], ["N", 0.1667, 0.8333, 0.1725], ["N", 0.0, 0.0, 0.1725], ["N", 0.1667, 0.3333, 0.1725], ["N", 0.3333, 0.6667, 0.1725], ["N", 0.3333, 0.1667, 0.1725], ["N", 0.5, 0.5, 0.1725], ["N", 0.6667, 0.8333, 0.1725], ["N", 0.5, 0.0, 0.1725], ["N", 0.6667, 0.3333, 0.1725], ["N", 0.8333, 0.6667, 0.1725], ["N", 0.8333, 0.1667, 0.1725], ["Ga", 0.0, 0.5, 0.2126], ["Ga", 0.1667, 0.8333, 0.2126], ["Ga", 0.0, 0.0, 0.2126], ["Ga", 0.1667, 0.3333, 0.2126], ["Ga", 0.3333, 0.6667, 0.2126], ["Ga", 0.3333, 0.1667, 0.2126], ["Ga", 0.5, 0.5, 0.2126], ["Ga", 0.6667, 0.8333, 0.2126], ["Ga", 0.5, 0.0, 0.2126], ["Ga", 0.6667, 0.3333, 0.2126], ["Ga", 0.8333, 0.6667, 0.2126], ["Ga", 0.8333, 0.1667, 0.2126], ["N", 0.1667, 0.6667, 0.2257], ["N", 0.3333, 1.0, 0.2257], ["N", 0.1667, 0.1667, 0.2257], ["N", 0.3333, 0.5, 0.2257], ["N", 0.5, 0.8333, 0.2257], ["N", 0.5, 0.3333, 0.2257], ["N", 0.6667, 0.6667, 0.2257], ["N", 0.8333, 1.0, 0.2257], ["N", 0.6667, 0.1667, 0.2257], ["N", 0.8333, 0.5, 0.2257], ["N", 0.0, 0.8333, 0.2257], ["N", 1.0, 0.3333, 0.2257], ["H", 0.3333, 1.0, 0.2465], ["H", 0.1667, 0.1667, 0.2465], ["H", 0.3333, 0.5, 0.2465], ["H", 0.5, 0.8333, 0.2465], ["H", 0.6667, 0.6667, 0.2465], ["H", 0.6667, 0.1667, 0.2465], ["H", 0.8333, 0.5, 0.2465], ["H", 0.0, 0.8333, 0.2465], ["H", 1.0, 0.3333, 0.2465], ["O", 0.539, 0.5205, 0.8588], ["O", 0.9386, 0.8152, 0.7177], ["La", 0.4852, 0.3382, 0.6417], ["O", 0.1232, 0.7344, 0.9277], ["La", 0.5568, 0.2125, 0.7026], ["O", 0.3917, 0.123, 0.6665], ["La", 0.5511, 0.2996, 0.8671], ["O", 0.2711, 0.3389, 0.6489], ["O", 0.8844, 0.8767, 0.778], ["O", 0.2949, 0.7153, 0.9665], ["O", 0.2353, 0.5739, 0.9207], ["La", 0.6455, 0.7937, 0.7774], ["O", 0.3299, 0.2188, 0.8495], ["N", 0.8674, 0.0872, 0.8961], ["La", 0.7379, 0.1394, 0.8178], ["La", 0.6249, 0.8901, 0.8701], ["O", 0.7385, 0.3554, 0.8241], ["La", 0.3485, 0.5378, 0.8796], ["O", 0.1137, 0.786, 0.6661], ["La", 0.2209, 0.5177, 0.6363], ["O", 0.5007, 0.3939, 0.7005], ["O", 0.9756, 0.5463, 0.7499], ["La", 0.1699, 0.9644, 0.7013], ["O", 0.0349, 0.3685, 0.6682], ["O", 0.0101, 0.5178, 0.6159], ["O", 0.7029, 0.0259, 0.7653], ["La", 0.8307, 0.262, 0.6388], ["O", 0.7265, 0.5348, 0.8917], ["O", 0.3876, 0.1513, 0.9643], ["La", 0.0362, 0.3171, 0.9303], ["N", 0.7073, 0.2507, 0.7414], ["La", 0.5811, 0.1469, 0.9308], ["La", 0.3057, 0.1377, 0.8082], ["La", 0.1029, 0.1146, 0.6294], ["O", 0.6519, 0.5682, 0.7561], ["O", 0.0941, 0.9941, 0.9021], ["La", 0.1888, 0.3035, 0.6958], ["O", 0.7585, 0.3558, 0.6781], ["La", 0.2494, 0.9006, 0.8917], ["La", 0.081, 0.1415, 0.8669], ["O", 0.6899, 0.902, 0.8209], ["La", 0.257, 0.1797, 0.9328], ["O", 0.0257, 0.0325, 0.9602], ["O", 0.4088, 0.7609, 0.7668], ["La", 0.394, 0.7341, 0.7109], ["O", 0.5456, 0.9905, 0.9641], ["O", 0.2205, 0.9126, 0.7814], ["La", 0.3381, 0.9252, 0.6398], ["La", 0.4974, 0.7818, 0.9389], ["La", 0.8752, 0.8826, 0.9287], ["O", 0.2068, 0.3373, 0.9617], ["N", 0.9222, 0.1878, 0.727], ["La", 0.9506, 0.4179, 0.7088], ["N", 0.8489, 0.3366, 0.9039], ["N", 0.9957, 0.2262, 0.6066], ["O", 0.7312, 0.6879, 0.6602], ["La", 0.4026, 0.3762, 0.7486], ["O", 0.235, 0.3358, 0.7811], ["O", 0.1962, 0.3145, 0.8983], ["La", 0.4589, 0.007, 0.7633], ["O", 0.6941, 0.3483, 0.961], ["O", 0.6251, 0.7788, 0.7154], ["N", 0.2279, 0.5051, 0.7222], ["O", 0.8939, 0.6353, 0.8038], ["La", 0.7307, 0.4238, 0.7782], ["O", 0.0562, 0.0649, 0.6752], ["La", 0.8479, 0.5232, 0.9316], ["O", 0.6724, 0.3441, 0.6163], ["O", 0.1322, 0.5648, 0.8139], ["O", 0.3275, 0.1629, 0.6133], ["La", 0.6183, 0.8012, 0.6369], ["La", 0.9571, 0.5228, 0.8421], ["Si", 0.1681, 0.6334, 0.9437], ["O", 0.7848, 0.7743, 0.8671], ["O", 0.911, 0.2655, 0.779], ["La", 0.001, 0.7621, 0.7624], ["O", 0.4817, 0.9182, 0.9068], ["La", 0.1558, 0.4976, 0.7705], ["O", 0.9411, 0.279, 0.8538], ["Si", 0.8346, 0.2121, 0.8815], ["O", 0.4863, 0.0438, 0.8117], ["N", 0.0276, 0.4995, 0.9594], ["Si", 0.6595, 0.6283, 0.8805], ["La", 0.8388, 0.9849, 0.6979], ["O", 0.7531, 0.0292, 0.6598], ["O", 0.3871, 0.7392, 0.8578], ["O", 0.0703, 0.0671, 0.8186], ["La", 0.7056, 0.6247, 0.7062], ["O", 0.8509, 0.6954, 0.96], ["N", 0.1196, 0.7993, 0.8483], ["La", 0.9302, 0.8297, 0.8286], ["O", 0.1423, 0.8454, 0.6112], ["O", 0.5269, 0.9661, 0.6134], ["La", 0.9419, 0.6889, 0.6356], ["O", 0.3875, 0.73, 0.6599], ["Si", 0.8081, 0.1839, 0.7515], ["La", 0.2964, 0.8006, 0.8212], ["O", 0.4809, 0.2564, 0.774], ["N", 0.417, 0.1552, 0.9027], ["O", 0.7028, 0.8463, 0.962], ["N", 0.2042, 0.1559, 0.7317], ["O", 0.3868, 0.9564, 0.7169], ["N", 0.4435, 0.6068, 0.6068], ["La", 0.0389, 0.1217, 0.7676], ["N", 0.8387, 0.8329, 0.6015], ["O", 0.6768, 0.133, 0.8661], ["N", 0.5741, 0.6846, 0.9019]]}, "structure_after_r2scan": {"lattice_angstrom": [[9.567, 5.524, 0.0], [-9.567, 5.524, 0.0], [0.0, 0.0, 48.871]], "sites_fractional": [["Ga", 0.9999, 0.5069, 0.5753], ["Ga", 0.1659, 0.8353, 0.5738], ["Ga", 0.9755, 0.9746, 0.5729], ["Ga", 0.1381, 0.3143, 0.5738], ["Ga", 0.3471, 0.656, 0.5756], ["Ga", 0.3315, 0.1662, 0.5751], ["Ga", 0.4815, 0.5067, 0.5755], ["Ga", 0.6805, 0.8307, 0.5744], ["Ga", 0.5076, 0.9996, 0.5771], ["Ga", 0.6654, 0.3412, 0.5773], ["Ga", 0.8267, 0.6827, 0.5717], ["Ga", 0.8545, 0.1762, 0.5743], ["N", 0.177, 0.6699, 0.5636], ["N", 0.3396, 0.002, 0.5625], ["N", 0.1543, 0.152, 0.5627], ["N", 0.3105, 0.4793, 0.5591], ["N", 0.5072, 0.8325, 0.5627], ["N", 0.4967, 0.3389, 0.5633], ["N", 0.6522, 0.6579, 0.5588], ["N", 0.8297, 0.0039, 0.5589], ["N", 0.6745, 0.1733, 0.5647], ["N", 0.8318, 0.5098, 0.5632], ["N", 0.003, 0.8295, 0.5578], ["N", 0.9959, 0.3461, 0.5581], ["Ga", 0.1686, 0.6665, 0.5223], ["Ga", 0.3347, 0.0004, 0.522], ["Ga", 0.1652, 0.1648, 0.5218], ["Ga", 0.3304, 0.4974, 0.5205], ["Ga", 0.5013, 0.8335, 0.5222], ["Ga", 0.5, 0.3354, 0.5224], ["Ga", 0.6643, 0.6653, 0.52], ["Ga", 0.8324, 0.0007, 0.52], ["Ga", 0.6684, 0.1678, 0.5228], ["Ga", 0.8333, 0.5011, 0.5221], ["Ga", 0.0011, 0.8333, 0.5193], ["Ga", 0.0001, 0.3353, 0.5198], ["N", 0.0, 0.5, 0.5079], ["N", 0.1667, 0.8333, 0.5079], ["N", 0.0, 0.0, 0.5079], ["N", 0.1667, 0.3333, 0.5079], ["N", 0.3333, 0.6667, 0.5079], ["N", 0.3333, 0.1667, 0.5079], ["N", 0.5, 0.5, 0.5079], ["N", 0.6667, 0.8333, 0.5079], ["N", 0.5, 0.0, 0.5079], ["N", 0.6667, 0.3333, 0.5079], ["N", 0.8333, 0.6667, 0.5079], ["N", 0.8333, 0.1667, 0.5079], ["Ga", 0.0, 0.5, 0.4678], ["Ga", 0.1667, 0.8333, 0.4678], ["Ga", 0.0, 0.0, 0.4678], ["Ga", 0.1667, 0.3333, 0.4678], ["Ga", 0.3333, 0.6667, 0.4678], ["Ga", 0.3333, 0.1667, 0.4678], ["Ga", 0.5, 0.5, 0.4678], ["Ga", 0.6667, 0.8333, 0.4678], ["Ga", 0.5, 0.0, 0.4678], ["Ga", 0.6667, 0.3333, 0.4678], ["Ga", 0.8333, 0.6667, 0.4678], ["Ga", 0.8333, 0.1667, 0.4678], ["N", 0.1667, 0.6667, 0.4547], ["N", 0.3333, 1.0, 0.4547], ["N", 0.1667, 0.1667, 0.4547], ["N", 0.3333, 0.5, 0.4547], ["N", 0.5, 0.8333, 0.4547], ["N", 0.5, 0.3333, 0.4547], ["N", 0.6667, 0.6667, 0.4547], ["N", 0.8333, 1.0, 0.4547], ["N", 0.6667, 0.1667, 0.4547], ["N", 0.8333, 0.5, 0.4547], ["N", 0.0, 0.8333, 0.4547], ["N", 1.0, 0.3333, 0.4547], ["Ga", 0.1667, 0.6667, 0.4147], ["Ga", 0.3333, 1.0, 0.4147], ["Ga", 0.1667, 0.1667, 0.4147], ["Ga", 0.3333, 0.5, 0.4147], ["Ga", 0.5, 0.8333, 0.4147], ["Ga", 0.5, 0.3333, 0.4147], ["Ga", 0.6667, 0.6667, 0.4147], ["Ga", 0.8333, 1.0, 0.4147], ["Ga", 0.6667, 0.1667, 0.4147], ["Ga", 0.8333, 0.5, 0.4147], ["Ga", 0.0, 0.8333, 0.4147], ["Ga", 1.0, 0.3333, 0.4147], ["N", 0.0, 0.5, 0.4016], ["N", 0.1667, 0.8333, 0.4016], ["N", 0.0, 0.0, 0.4016], ["N", 0.1667, 0.3333, 0.4016], ["N", 0.3333, 0.6667, 0.4016], ["N", 0.3333, 0.1667, 0.4016], ["N", 0.5, 0.5, 0.4016], ["N", 0.6667, 0.8333, 0.4016], ["N", 0.5, 0.0, 0.4016], ["N", 0.6667, 0.3333, 0.4016], ["N", 0.8333, 0.6667, 0.4016], ["N", 0.8333, 0.1667, 0.4016], ["Ga", 0.0, 0.5, 0.3615], ["Ga", 0.1667, 0.8333, 0.3615], ["Ga", 0.0, 0.0, 0.3615], ["Ga", 0.1667, 0.3333, 0.3615], ["Ga", 0.3333, 0.6667, 0.3615], ["Ga", 0.3333, 0.1667, 0.3615], ["Ga", 0.5, 0.5, 0.3615], ["Ga", 0.6667, 0.8333, 0.3615], ["Ga", 0.5, 0.0, 0.3615], ["Ga", 0.6667, 0.3333, 0.3615], ["Ga", 0.8333, 0.6667, 0.3615], ["Ga", 0.8333, 0.1667, 0.3615], ["N", 0.1667, 0.6667, 0.3484], ["N", 0.3333, 1.0, 0.3484], ["N", 0.1667, 0.1667, 0.3484], ["N", 0.3333, 0.5, 0.3484], ["N", 0.5, 0.8333, 0.3484], ["N", 0.5, 0.3333, 0.3484], ["N", 0.6667, 0.6667, 0.3484], ["N", 0.8333, 1.0, 0.3484], ["N", 0.6667, 0.1667, 0.3484], ["N", 0.8333, 0.5, 0.3484], ["N", 0.0, 0.8333, 0.3484], ["N", 1.0, 0.3333, 0.3484], ["H", 0.3333, 1.0, 0.3276], ["H", 0.1667, 0.1667, 0.3276], ["H", 0.3333, 0.5, 0.3276], ["H", 0.5, 0.8333, 0.3276], ["H", 0.6667, 0.6667, 0.3276], ["H", 0.6667, 0.1667, 0.3276], ["H", 0.8333, 0.5, 0.3276], ["H", 0.0, 0.8333, 0.3276], ["H", 1.0, 0.3333, 0.3276], ["Ga", 0.998, 0.4965, 0.9973], ["Ga", 0.1678, 0.8313, 0.0057], ["Ga", 0.0054, 0.0082, 0.9965], ["Ga", 0.1746, 0.3312, 0.9973], ["Ga", 0.3247, 0.6711, 0.0021], ["Ga", 0.3393, 0.1625, 0.9987], ["Ga", 0.5013, 0.5015, 0.0063], ["Ga", 0.6709, 0.835, 0.9988], ["Ga", 0.5047, 0.9986, 0.9987], ["Ga", 0.6709, 0.3376, 0.997], ["Ga", 0.8369, 0.6694, 0.9962], ["Ga", 0.8313, 0.1652, 0.0067], ["N", 0.157, 0.6607, 0.0155], ["N", 0.3379, 0.9953, 0.0137], ["N", 0.1735, 0.1663, 0.0126], ["N", 0.3334, 0.5046, 0.0126], ["N", 0.501, 0.8296, 0.0132], ["N", 0.503, 0.3344, 0.0127], ["N", 0.671, 0.6676, 0.0128], ["N", 0.8364, 0.0001, 0.0132], ["N", 0.6666, 0.1705, 0.0135], ["N", 0.8357, 0.5029, 0.0119], ["N", 0.002, 0.8387, 0.0116], ["N", 0.0042, 0.3311, 0.0122], ["Ga", 0.1646, 0.6649, 0.0545], ["Ga", 0.335, 0.0004, 0.0535], ["Ga", 0.1673, 0.1661, 0.0521], ["Ga", 0.3318, 0.5003, 0.0534], ["Ga", 0.5008, 0.8334, 0.0527], ["Ga", 0.5007, 0.3317, 0.0531], ["Ga", 0.6693, 0.6683, 0.0531], ["Ga", 0.8342, 0.9986, 0.0533], ["Ga", 0.6651, 0.1676, 0.0534], ["Ga", 0.8338, 0.5008, 0.0516], ["Ga", 0.9986, 0.8341, 0.0524], ["Ga", 0.0024, 0.3351, 0.0528], ["N", 0.0, 0.5, 0.0662], ["N", 0.1667, 0.8333, 0.0662], ["N", 0.0, 0.0, 0.0662], ["N", 0.1667, 0.3333, 0.0662], ["N", 0.3333, 0.6667, 0.0662], ["N", 0.3333, 0.1667, 0.0662], ["N", 0.5, 0.5, 0.0662], ["N", 0.6667, 0.8333, 0.0662], ["N", 0.5, 0.0, 0.0662], ["N", 0.6667, 0.3333, 0.0662], ["N", 0.8333, 0.6667, 0.0662], ["N", 0.8333, 0.1667, 0.0662], ["Ga", 0.0, 0.5, 0.1063], ["Ga", 0.1667, 0.8333, 0.1063], ["Ga", 0.0, 0.0, 0.1063], ["Ga", 0.1667, 0.3333, 0.1063], ["Ga", 0.3333, 0.6667, 0.1063], ["Ga", 0.3333, 0.1667, 0.1063], ["Ga", 0.5, 0.5, 0.1063], ["Ga", 0.6667, 0.8333, 0.1063], ["Ga", 0.5, 0.0, 0.1063], ["Ga", 0.6667, 0.3333, 0.1063], ["Ga", 0.8333, 0.6667, 0.1063], ["Ga", 0.8333, 0.1667, 0.1063], ["N", 0.1667, 0.6667, 0.1194], ["N", 0.3333, 1.0, 0.1194], ["N", 0.1667, 0.1667, 0.1194], ["N", 0.3333, 0.5, 0.1194], ["N", 0.5, 0.8333, 0.1194], ["N", 0.5, 0.3333, 0.1194], ["N", 0.6667, 0.6667, 0.1194], ["N", 0.8333, 1.0, 0.1194], ["N", 0.6667, 0.1667, 0.1194], ["N", 0.8333, 0.5, 0.1194], ["N", 0.0, 0.8333, 0.1194], ["N", 1.0, 0.3333, 0.1194], ["Ga", 0.1667, 0.6667, 0.1594], ["Ga", 0.3333, 1.0, 0.1594], ["Ga", 0.1667, 0.1667, 0.1594], ["Ga", 0.3333, 0.5, 0.1594], ["Ga", 0.5, 0.8333, 0.1594], ["Ga", 0.5, 0.3333, 0.1594], ["Ga", 0.6667, 0.6667, 0.1594], ["Ga", 0.8333, 1.0, 0.1594], ["Ga", 0.6667, 0.1667, 0.1594], ["Ga", 0.8333, 0.5, 0.1594], ["Ga", 0.0, 0.8333, 0.1594], ["Ga", 1.0, 0.3333, 0.1594], ["N", 0.0, 0.5, 0.1725], ["N", 0.1667, 0.8333, 0.1725], ["N", 0.0, 0.0, 0.1725], ["N", 0.1667, 0.3333, 0.1725], ["N", 0.3333, 0.6667, 0.1725], ["N", 0.3333, 0.1667, 0.1725], ["N", 0.5, 0.5, 0.1725], ["N", 0.6667, 0.8333, 0.1725], ["N", 0.5, 0.0, 0.1725], ["N", 0.6667, 0.3333, 0.1725], ["N", 0.8333, 0.6667, 0.1725], ["N", 0.8333, 0.1667, 0.1725], ["Ga", 0.0, 0.5, 0.2126], ["Ga", 0.1667, 0.8333, 0.2126], ["Ga", 0.0, 0.0, 0.2126], ["Ga", 0.1667, 0.3333, 0.2126], ["Ga", 0.3333, 0.6667, 0.2126], ["Ga", 0.3333, 0.1667, 0.2126], ["Ga", 0.5, 0.5, 0.2126], ["Ga", 0.6667, 0.8333, 0.2126], ["Ga", 0.5, 0.0, 0.2126], ["Ga", 0.6667, 0.3333, 0.2126], ["Ga", 0.8333, 0.6667, 0.2126], ["Ga", 0.8333, 0.1667, 0.2126], ["N", 0.1667, 0.6667, 0.2257], ["N", 0.3333, 1.0, 0.2257], ["N", 0.1667, 0.1667, 0.2257], ["N", 0.3333, 0.5, 0.2257], ["N", 0.5, 0.8333, 0.2257], ["N", 0.5, 0.3333, 0.2257], ["N", 0.6667, 0.6667, 0.2257], ["N", 0.8333, 1.0, 0.2257], ["N", 0.6667, 0.1667, 0.2257], ["N", 0.8333, 0.5, 0.2257], ["N", 0.0, 0.8333, 0.2257], ["N", 1.0, 0.3333, 0.2257], ["H", 0.3333, 1.0, 0.2465], ["H", 0.1667, 0.1667, 0.2465], ["H", 0.3333, 0.5, 0.2465], ["H", 0.5, 0.8333, 0.2465], ["H", 0.6667, 0.6667, 0.2465], ["H", 0.6667, 0.1667, 0.2465], ["H", 0.8333, 0.5, 0.2465], ["H", 0.0, 0.8333, 0.2465], ["H", 1.0, 0.3333, 0.2465], ["O", 0.5142, 0.5107, 0.8599], ["O", 0.8818, 0.8073, 0.7169], ["La", 0.4828, 0.3495, 0.6432], ["O", 0.1102, 0.7199, 0.9271], ["La", 0.4898, 0.1826, 0.7037], ["O", 0.3216, 0.0865, 0.6679], ["La", 0.5262, 0.2908, 0.8652], ["O", 0.2469, 0.3276, 0.6511], ["O", 0.8498, 0.8548, 0.7802], ["O", 0.2825, 0.7186, 0.9674], ["O", 0.2328, 0.5676, 0.9229], ["La", 0.6119, 0.7705, 0.7804], ["O", 0.3026, 0.2008, 0.8482], ["N", 0.8464, 0.0723, 0.898], ["La", 0.6971, 0.1205, 0.8185], ["La", 0.6027, 0.8776, 0.8715], ["O", 0.7015, 0.3354, 0.8254], ["La", 0.3251, 0.5264, 0.8813], ["O", 0.0605, 0.7552, 0.6664], ["La", 0.1719, 0.4834, 0.6365], ["O", 0.4526, 0.3776, 0.7025], ["O", 0.9082, 0.5252, 0.7447], ["La", 0.1207, 0.9353, 0.7003], ["O", 0.9794, 0.3376, 0.6665], ["O", 0.9959, 0.5123, 0.6138], ["O", 0.6774, 0.0027, 0.7649], ["La", 0.7725, 0.2171, 0.6378], ["O", 0.711, 0.5266, 0.8908], ["O", 0.3736, 0.1388, 0.9639], ["La", 0.018, 0.2972, 0.9319], ["N", 0.6463, 0.209, 0.7402], ["La", 0.5733, 0.1389, 0.9287], ["La", 0.2781, 0.1062, 0.8072], ["La", 0.0992, 0.1055, 0.6307], ["O", 0.6121, 0.5576, 0.7554], ["O", 0.0788, 0.9804, 0.9014], ["La", 0.1546, 0.2831, 0.6974], ["O", 0.6841, 0.3025, 0.6752], ["La", 0.2369, 0.8824, 0.891], ["La", 0.0643, 0.1274, 0.8656], ["O", 0.6217, 0.8758, 0.8217], ["La", 0.2475, 0.1702, 0.9311], ["O", 0.0083, 0.039, 0.9597], ["O", 0.3915, 0.7419, 0.7617], ["La", 0.3505, 0.7092, 0.7085], ["O", 0.5569, 0.9949, 0.9643], ["O", 0.1853, 0.8733, 0.781], ["La", 0.3113, 0.9073, 0.6405], ["La", 0.4862, 0.772, 0.94], ["La", 0.8625, 0.8796, 0.9271], ["O", 0.2111, 0.3377, 0.9615], ["N", 0.8887, 0.181, 0.7283], ["La", 0.8935, 0.3864, 0.7059], ["N", 0.8548, 0.337, 0.9025], ["N", 0.995, 0.2229, 0.6062], ["O", 0.6649, 0.5988, 0.6553], ["La", 0.3645, 0.3683, 0.7507], ["O", 0.1785, 0.3263, 0.7783], ["O", 0.1736, 0.3006, 0.8985], ["La", 0.42, 0.967, 0.7616], ["O", 0.6886, 0.3435, 0.9603], ["O", 0.5837, 0.7481, 0.6981], ["N", 0.1748, 0.4865, 0.7194], ["O", 0.8661, 0.6108, 0.8018], ["La", 0.6944, 0.4016, 0.7778], ["O", 0.0184, 0.049, 0.6756], ["La", 0.8426, 0.5178, 0.93], ["O", 0.6659, 0.3555, 0.6154], ["O", 0.1064, 0.5411, 0.8134], ["O", 0.3252, 0.1738, 0.6129], ["La", 0.5773, 0.7603, 0.6426], ["La", 0.9316, 0.4964, 0.8424], ["Si", 0.158, 0.6246, 0.9443], ["O", 0.7607, 0.7636, 0.8659], ["O", 0.8505, 0.26, 0.7792], ["La", 0.9613, 0.7454, 0.7611], ["O", 0.4646, 0.9067, 0.9086], ["La", 0.0942, 0.4733, 0.7679], ["O", 0.9149, 0.2485, 0.8525], ["Si", 0.8214, 0.1992, 0.8818], ["O", 0.4502, 0.0246, 0.8109], ["N", 0.0186, 0.4902, 0.9598], ["Si", 0.6402, 0.6187, 0.8808], ["La", 0.8042, 0.9744, 0.6986], ["O", 0.7146, 0.0035, 0.6589], ["O", 0.3556, 0.7303, 0.862], ["O", 0.0452, 0.0427, 0.8185], ["La", 0.6675, 0.5984, 0.7051], ["O", 0.8496, 0.6892, 0.9595], ["N", 0.093, 0.7664, 0.8489], ["La", 0.9155, 0.8048, 0.8292], ["O", 0.1287, 0.8407, 0.6109], ["O", 0.5162, 0.9883, 0.615], ["La", 0.9071, 0.6596, 0.6331], ["O", 0.344, 0.7105, 0.6578], ["Si", 0.7637, 0.1642, 0.7514], ["La", 0.272, 0.7725, 0.8218], ["O", 0.4469, 0.259, 0.7764], ["N", 0.4054, 0.1461, 0.902], ["O", 0.6916, 0.8302, 0.9624], ["N", 0.1664, 0.13, 0.7341], ["O", 0.3356, 0.9215, 0.716], ["N", 0.4311, 0.5975, 0.607], ["La", 1.0, 0.1017, 0.768], ["N", 0.8345, 0.8267, 0.6012], ["O", 0.6575, 0.1234, 0.8691], ["N", 0.5614, 0.677, 0.9033]]}, "definitions": "The barrier for holes is the channel's valence edge less the insulator's, and that for electrons is the insulator's conduction edge less the channel's. By our own rule, the glass's valence edge passes over one filled level for every 20 anions, which in oxides usually puts it 0.2 to 0.7 eV under the highest, and with nitrogen can put it further. Its conduction edge passes over up to as many empty levels that are spread over fewer than ten atoms.", "run_times": ["r²SCAN and HSE06 on the channel's crystal (4 atoms): 11 s on 16 vCPUs (Intel Xeon).", "melt, quench and vibrations of the glass with PET-MAD, 6 runs (94 atoms): 1,555 to 1,747 s each on 4 vCPUs (AMD EPYC).", "r²SCAN relaxation of the glass in the DFT code, 6 runs (94 atoms): 402 to 794 s each on 16 vCPUs (Intel Xeon).", "levels of the glass in the DFT code, once with HSE06 and twice with dielectric-dependent PBE0, 6 runs (94 atoms): 447 to 612 s each on 16 vCPUs (Intel Xeon).", "melt and quench of the insulator on the channel with PET-MAD, 10 runs (275 atoms): 1,205 to 2,449 s each on 16 vCPUs (AMD EPYC).", "r²SCAN relaxation of the stack in the DFT code, 10 runs (365 atoms): 648 to 1,659 s each on 16 vCPUs (Intel Xeon)."]}